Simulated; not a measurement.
{"formula": "CsCaPO4", "space_group": "P2_1/m", "property": "spin–orbit splittings at the band edges", "method": {"name": "r²SCAN with spin–orbit coupling", "program": "dft", "known_error": "In our tests on 11 semiconductors with no atom heavier than tellurium, r²SCAN's split-off energies were typically 5% under the measured ones (in Carrier and Wei, arXiv:cond-mat/0403409), while its gaps are usually too narrow, and its spin splittings have had only one test against measurement (Sakano et al., arXiv:1205.3005)."}, "notes": ["The bands, and so the gap, were made self-consistent with spin–orbit coupling, with no atom moved.", "The crystal has an inversion, which with time reversal keeps every level twofold, so no band's spins are split.", "The remaining notes are on the crystal's structure and ground state.", "The gap in r²SCAN is typically 20 to 30% too narrow, by our tests."], "structure": {"cell": {"a": 5.59, "b": 5.738, "c": 7.899, "beta": 108.23}, "sites": [["Cs", "2e", 0.1991, 0.25, 0.4306], ["Ca", "2e", 0.2775, 0.25, 0.9626], ["P", "2e", 0.7262, 0.25, 0.8465], ["O", "2e", 0.8873, 0.25, 0.72], ["O", "2e", 0.9045, 0.25, 0.0404], ["O", "4f", 0.45, 0.5347, 0.1814]], "relaxed_in": "r²SCAN", "starting_structure": "a calculated one from the Alexandria database"}, "values": {"r²SCAN_gap_without_the_coupling_eV": 5.7, "r²SCAN_gap_with_the_coupling_eV": 5.71, "valence_top_at": "Γ", "conduction_bottom_at": "Γ", "valence_spin_splitting_meV": 0, "valence_spin_splitting_coefficient_α_eV_Å": 0, "conduction_spin_splitting_meV": 0, "conduction_spin_splitting_coefficient_α_eV_Å": 0}, "ground_state": {"method": "r²SCAN", "program": "dft", "energy_above_hull_meV_per_atom": 0, "magnetic_order": "none"}, "notes_on_the_results": {"notes": ["Without the coupling, neither edge is a threefold level that lies clear of the other bands, so no split-off energy is given."]}, "run_times": {"this_property": ["r²SCAN+SOC single point with band energies (14 atoms, 36 k-points, with a search for the band edges over many further k-points): 15 s on 16 vCPUs (Intel Xeon)."]}}